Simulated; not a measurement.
{"title": "The resistivity that dilute Co adds to Al", "method": "Plane-wave PAW DFT in our DFT code, at 570 eV with a Fermi–Dirac smearing of 0.1 eV. In a small cell of 64 sites, r²SCAN relaxed each defect from one or more shaken starts with no symmetry, and the lowest end was searched for lower electronic and magnetic states in each functional but LAK, which is run without spin, and only where r²SCAN finds no moment. A moment that gains under 0.01 eV is dropped. That form, and up to two within 0.2 eV of it, were then relaxed with their symmetry held in a large cell of 216 sites at the crystal's own lattice, which chose between them. The resistivity is that of a lone defect in the infinite metal, to all orders in the large cell's self-consistent potential (on 3×3×3 k-points), and is averaged over its equivalent sites and orientations. One at.% is one defect for each 100 of the crystal's atoms. PBEsol, RPBE and LAK take the same structure, scaled to their own volume of the crystal. It's the cold, dilute limit, with no phonons, clusters or Kondo effect, and with no spin–orbit coupling unless that is named.", "our tests": "In our r²SCAN tests on about ten symmetric defects in six good metals, a denser mesh or a smearing of 0.04 eV changed the resistivity by at most 2%, and a cell of half the size by at most 4% (or 5% for one very weak scatterer). On 28 impurities' places, about twice as many fresh starts of the same kinds found nothing lower by more than about 0.01 eV, but other kinds of start often did. The functionals' spread is no bound on the error. Where H, B, C, N, O, F, P, S, Cl or Ar stands for a host atom, it was also searched from farther off that site. That found a lower form or pair at about one site in five, as their records say. Other guests had that search only in a few roomy hosts. About 600 of the searched sites also had a wider search in VASP, which led to a still lower form or pair at about 4% of them, so some of the rest probably have one too.", "lab check": "This method passed its lab check on elemental metals. The main method differed from the measured residual resistivities of 67 solutes and vacancies, in 12 elemental metals, by 30% on average, where our limit for passing is 35%. The 6 vacancies were off by a factor of 1.6 on average (5 too high), and the 12 solutes in cobalt by a factor of 1.6 on average (11 too low). The worst was a magnetic solute, too low by a factor of 4.9 in r²SCAN, but within a quarter in three other functionals. The main method differed from 6 less certain values, among them Ru's only two, by a factor of 2.3 on average. We found no measurement for Rh, Ir or a compound.", "host": {"formula": "Al", "structure": "fcc", "space group": "Fm-3m (225)", "a, b and c in r²SCAN, Å": [3.995, 3.995, 3.995]}, "defects": [{"defect": "Co on the Al site", "the added resistivity in the dilute limit, in µΩ·cm per at.%, as a mean over directions": {"r²SCAN": 3.9, "PBEsol": 3.56, "RPBE": 3.5, "LAK": 4.06}, "the methods' range, as % of their mean": 15, "that resistivity from the small cell, in r²SCAN": {"relaxed": 4.0, "with the host's atoms left on their sites": 4.13}, "the relaxed defect, in r²SCAN": {"nearest atoms' distances from it, Å (and those of their sites in the perfect crystal)": ["12 Al at 2.73 (2.83)"], "largest move of a host atom, Å": 0.09, "swelling of the crystal at a fixed number of sites, Å³, from the stress": -11.9}, "search": {"starts": 1}}], "series": ["The resistivity of Co in place of an atom in conductors for wiring", "The resistivity of foreign atoms on the Al site of Al"], "structures, in r²SCAN": {"crystal": {"primitive vectors, Å": [[0.0, 1.9977, 1.9977], [1.9977, 0.0, 1.9977], [1.9977, 1.9977, 0.0]], "atoms, Å": ["Al 0 0 0"], "supercell, in primitive vectors": [[6, 0, 0], [0, 6, 0], [0, 0, 6]]}, "Co on the Al site": {"place in the crystal, Å": [0.0, 0.0, 0.0], "nearest atoms, from there": ["Co 0 0 0", "Al 1.933 1.933 0", "Al -1.933 -1.933 0", "Al 1.933 0 1.933", "Al 0 -1.933 1.933", "Al -1.933 0 -1.933", "Al 0 1.933 -1.933", "Al 0 1.933 1.933", "Al -1.933 0 1.933", "Al -1.933 1.933 0", "Al 0 -1.933 -1.933", "Al 1.933 0 -1.933", "Al 1.933 -1.933 0", "Al 0 0 4.012", "Al 0 4.012 0", "Al -4.012 0 0", "Al 4.012 0 0", "Al 0 -4.012 0", "Al 0 0 -4.012"]}}, "run_times": ["r²SCAN relaxation of the perfect crystal in our DFT code (1 atoms): 3 s on 8 vCPUs (AMD EPYC).", "r²SCAN relaxations from several starts, without symmetry, in our DFT code (64 atoms): 220 s on 16 vCPUs (AMD EPYC).", "r²SCAN search for lower electronic states in our DFT code (64 atoms): 75 s on 16 vCPUs (AMD EPYC).", "PBEsol stresses of the perfect crystal, for its volume, in our DFT code (1 atoms): 5 s on 8 vCPUs (AMD EPYC).", "PBEsol search for lower electronic states in our DFT code (64 atoms): 34 s on 16 vCPUs (AMD EPYC).", "RPBE stresses of the perfect crystal, for its volume, in our DFT code (1 atoms): 6 s on 8 vCPUs (AMD EPYC).", "RPBE search for lower electronic states in our DFT code (64 atoms): 55 s on 16 vCPUs (AMD EPYC).", "r²SCAN relaxation in our DFT code (216 atoms): 59 s on 16 vCPUs (AMD EPYC).", "r²SCAN residual resistivity in our DFT code, 3 runs (64 to 216 atoms): 21 to 171 s each on 16 vCPUs (AMD EPYC).", "PBEsol residual resistivity in our DFT code (216 atoms): 135 s on 16 vCPUs (AMD EPYC).", "RPBE residual resistivity in our DFT code (216 atoms): 137 s on 16 vCPUs (AMD EPYC).", "LAK stresses of the perfect crystal, for its volume, in our DFT code (1 atoms): 6 s on 8 vCPUs (AMD EPYC).", "LAK residual resistivity in our DFT code (216 atoms): 189 s on 16 vCPUs (AMD EPYC).", "r²SCAN single point on the perfect supercell in our DFT code, 2 runs (64 to 216 atoms): 6 to 15 s each on 16 vCPUs (AMD EPYC).", "PBEsol single point on the perfect supercell in our DFT code (216 atoms): 14 s on 16 vCPUs (AMD EPYC).", "RPBE single point on the perfect supercell in our DFT code (216 atoms): 13 s on 16 vCPUs (AMD EPYC).", "r²SCAN stresses of the perfect crystal, for its volume, in our DFT code (1 atoms): 4 s on 8 vCPUs (AMD EPYC)."]}